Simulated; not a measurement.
{"material": "amorphous Hf₀.₇Ga₀.₃O₁.₈₅ on Ga₂AsP", "family": "amorphous insulators on silicon, germanium and other cubic channels", "design": {"channel": "Ga2AsP", "host": "Hf", "guest": "Ga", "share": 0.3, "nitrogen": 0}, "what": "one cell of amorphous Hf₀.₇Ga₀.₃O₁.₈₅", "formula": "Ga12Hf28O74", "method": "Quenched from the melt with the learned potential PET-MAD, which also gave the vibrations, and relaxed with its cell in r²SCAN (our DFT code). The gap with vibrations is from one snapshot, so its difference from the gap at rest is noisy. A gap is at Γ. It passes over one filled level for every 20 anions, and up to as many empty ones that are spread over fewer than ten atoms. The optical permittivity is from r²SCAN in VASP.", "check_against_measurements": {"summary": "This method failed its check, against internal photoemission from one group on 12 channels and photoemission from seven groups on silicon. Between channels, a change in the insulator's conduction edge over the channel's valence edge was 0.68 eV off (root mean square), where 0.5 was allowed and predicting no change gives 0.70. A change of insulator was 0.69 eV off for electrons, against 0.64, and 0.87 for holes, against 0.92. Without silica, both were about twice as far off as predicting no change. Against internal photoemission, the conduction edges of insulators other than silica lay 0.5 eV too low on silicon, on average, and 0.5 eV too high on germanium. Barriers for holes were 0.7 eV too high on average, and Al₂O₃'s and HfO₂'s on silicon 0.9 to 2.3 eV too high. Nine of the alloy channels weren't compared, SiGe among them. The channel's gap, which the barrier for electrons subtracts, is unchecked, as are the density, the permittivity and the bonds.", "properties": {}}, "caveats": ["By our own rule, a cell is partly crystallised if its cations' strongest Bragg peak is over half a perfect crystal's. Glassy ones have 0.15 to 0.4 of it, and some lie between.", "The hybrid's gaps of these glasses can miss those of real films by about 2 eV either way. Silica's is 9.9 eV against a measured 8.9 (Afanas'ev and Stesmans, 2000)."], "quench_ps": 13.8, "partly_crystallised": false, "density_g_cm3": 8.077, "optical_permittivity_zz": 3.967, "gap_ev": {"r2scan": 4.23, "hse06": 5.325, "dielectric_dependent_pbe0": 6.093, "dielectric_dependent_pbe0_with_vibrations": 5.817}, "cations": {"Ga": {"anions_around": 4.5, "median_bond_angstrom": 1.881}, "Hf": {"anions_around": 6.643, "median_bond_angstrom": 2.122}}, "largest_force_left_ev_angstrom": 0.012, "structure_from_learned_potential": {"lattice_angstrom": [[11.301, 0.0, 0.0], [0.0, 11.301, 0.0], [0.0, 0.0, 11.301]], "sites_fractional": [["O", 0.4992, 0.6695, 0.6269], ["O", 0.7204, 0.9938, 0.0623], ["O", 0.3344, 0.1554, 0.7007], ["Hf", 0.6797, 0.6064, 0.5754], ["O", 0.0799, 0.8881, 0.987], ["Hf", 0.1933, 0.1243, 0.5872], ["Hf", 0.9659, 0.0413, 0.284], ["O", 0.2613, 0.7226, 0.5989], ["Hf", 0.485, 0.1032, 0.5854], ["O", 0.8704, 0.8318, 0.9114], ["O", 0.3719, 0.502, 0.4633], ["O", 0.4837, 0.3682, 0.2609], ["O", 0.6256, 0.5711, 0.4046], ["O", 0.2742, 0.2779, 0.3173], ["O", 0.7048, 0.3624, 0.3458], ["Hf", 0.7916, 0.523, 0.3212], ["Ga", 0.384, 0.665, 0.5022], ["Hf", 0.9681, 0.551, 0.6318], ["O", 0.9853, 0.7389, 0.5435], ["Hf", 0.198, 0.4282, 0.4279], ["O", 0.0295, 0.0882, 0.8838], ["Ga", 0.9494, 0.7446, 0.383], ["Ga", 0.5595, 0.8211, 0.652], ["Hf", 0.1315, 0.172, 0.0268], ["O", 0.314, 0.8461, 0.8352], ["O", 0.9617, 0.5966, 0.3082], ["O", 0.9183, 0.9201, 0.1488], ["O", 0.1172, 0.3097, 0.1347], ["Hf", 0.3598, 0.2078, 0.8754], ["O", 0.1447, 0.0546, 0.1764], ["O", 0.1014, 0.7751, 0.7732], ["O", 0.4095, 0.6349, 0.894], ["Ga", 0.1177, 0.8053, 0.6061], ["O", 0.8019, 0.1232, 0.8738], ["O", 0.6107, 0.4422, 0.5975], ["O", 0.3336, 0.0852, 0.4788], ["Hf", 0.9245, 0.2359, 0.7823], ["O", 0.9794, 0.3407, 0.9111], ["Ga", 0.9798, 0.3005, 0.2225], ["O", 0.3185, 0.2259, 0.0643], ["O", 0.9539, 0.1397, 0.1109], ["Ga", 0.3237, 0.6416, 0.0419], ["O", 0.4727, 0.951, 0.6774], ["O", 0.6565, 0.1711, 0.2271], ["O", 0.7997, 0.2272, 0.5394], ["Hf", 0.3254, 0.3718, 0.166], ["Hf", 0.5585, 0.065, 0.112], ["Ga", 0.4838, 0.4855, 0.9026], ["Ga", 0.6825, 0.3004, 0.6288], ["O", 0.0354, 0.5129, 0.0411], ["O", 0.2772, 0.4778, 0.0287], ["O", 0.6889, 0.5312, 0.1779], ["Hf", 0.1431, 0.453, 0.9005], ["O", 0.5959, 0.181, 0.7041], ["Hf", 0.2756, 0.094, 0.3078], ["Hf", 0.7375, 0.7019, 0.8747], ["O", 0.1543, 0.9588, 0.6511], ["O", 0.557, 0.2454, 0.4815], ["O", 0.167, 0.293, 0.5411], ["O", 0.112, 0.5356, 0.535], ["O", 0.5637, 0.2272, 0.0428], ["O", 0.1861, 0.652, 0.9367], ["O", 0.6059, 0.8201, 0.8136], ["O", 0.6103, 0.0272, 0.4749], ["Hf", 0.0117, 0.6997, 0.9431], ["Ga", 0.6823, 0.8884, 0.4116], ["O", 0.4542, 0.6704, 0.1467], ["O", 0.7355, 0.3516, 0.9959], ["O", 0.7918, 0.7554, 0.3283], ["O", 0.2754, 0.7781, 0.1212], ["O", 0.6241, 0.5709, 0.9139], ["Hf", 0.1323, 0.8644, 0.1697], ["O", 0.8326, 0.5456, 0.5017], ["Ga", 0.5862, 0.6068, 0.0811], ["O", 0.2622, 0.9088, 0.2967], ["Hf", 0.4686, 0.9148, 0.8805], ["O", 0.0438, 0.7152, 0.1269], ["O", 0.8567, 0.6013, 0.9616], ["Hf", 0.6413, 0.349, 0.1549], ["O", 0.0357, 0.872, 0.331], ["O", 0.2637, 0.0569, 0.9261], ["O", 0.0314, 0.3714, 0.3685], ["O", 0.6847, 0.7422, 0.0545], ["O", 0.4287, 0.0488, 0.2335], ["Hf", 0.8929, 0.0047, 0.9839], ["O", 0.9539, 0.3736, 0.6431], ["O", 0.4795, 0.9059, 0.054], ["Hf", 0.6506, 0.2307, 0.8801], ["O", 0.1956, 0.2791, 0.8811], ["Hf", 0.9797, 0.2581, 0.5006], ["O", 0.7897, 0.6358, 0.7147], ["O", 0.0916, 0.1052, 0.4163], ["O", 0.4329, 0.7624, 0.3887], ["O", 0.866, 0.4057, 0.1781], ["O", 0.0175, 0.1541, 0.6491], ["Hf", 0.159, 0.9437, 0.838], ["Hf", 0.5324, 0.4173, 0.4229], ["Hf", 0.2713, 0.6671, 0.7771], ["Ga", 0.0734, 0.5652, 0.1908], ["O", 0.8044, 0.9964, 0.3576], ["Ga", 0.8766, 0.4419, 0.008], ["O", 0.6041, 0.8893, 0.2604], ["O", 0.486, 0.336, 0.8428], ["O", 0.4996, 0.4495, 0.0649], ["O", 0.7648, 0.3223, 0.7692], ["O", 0.0242, 0.5618, 0.8019], ["O", 0.2584, 0.4957, 0.7707], ["Hf", 0.7522, 0.8472, 0.1698], ["Hf", 0.4166, 0.8375, 0.2325], ["O", 0.2109, 0.5072, 0.2578], ["O", 0.8939, 0.2006, 0.3352], ["Hf", 0.71, 0.1637, 0.3927], ["O", 0.6798, 0.796, 0.5454], ["O", 0.5097, 0.0857, 0.8997]]}, "structure_after_r2scan": {"lattice_angstrom": [[11.274, -0.048, 0.117], [-0.048, 11.361, -0.141], [0.117, -0.141, 11.269]], "sites_fractional": [["O", 0.4933, 0.6707, 0.6289], ["O", 0.7226, 0.9927, 0.0654], ["O", 0.332, 0.1563, 0.6995], ["Hf", 0.6776, 0.6061, 0.5798], ["O", 0.0844, 0.8836, 0.9849], ["Hf", 0.1909, 0.1262, 0.5875], ["Hf", 0.9675, 0.0411, 0.2838], ["O", 0.2615, 0.7228, 0.5955], ["Hf", 0.4826, 0.1015, 0.5851], ["O", 0.8711, 0.832, 0.9125], ["O", 0.3712, 0.5013, 0.4626], ["O", 0.4846, 0.3666, 0.2632], ["O", 0.6234, 0.5703, 0.4102], ["O", 0.2737, 0.2801, 0.3139], ["O", 0.7037, 0.3635, 0.3479], ["Hf", 0.7916, 0.524, 0.3235], ["Ga", 0.3856, 0.6645, 0.4987], ["Hf", 0.9649, 0.5504, 0.6338], ["O", 0.9846, 0.7401, 0.5432], ["Hf", 0.197, 0.4278, 0.4276], ["O", 0.033, 0.084, 0.8841], ["Ga", 0.9499, 0.7467, 0.3838], ["Ga", 0.5571, 0.8215, 0.6558], ["Hf", 0.1334, 0.1715, 0.0271], ["O", 0.3155, 0.8412, 0.8341], ["O", 0.9621, 0.5974, 0.3083], ["O", 0.9221, 0.9206, 0.1464], ["O", 0.116, 0.3116, 0.1331], ["Hf", 0.3615, 0.2069, 0.8744], ["O", 0.1455, 0.0556, 0.1751], ["O", 0.1032, 0.7721, 0.7711], ["O", 0.4099, 0.6294, 0.889], ["Ga", 0.1183, 0.8037, 0.6055], ["O", 0.8023, 0.1249, 0.876], ["O", 0.6086, 0.4423, 0.602], ["O", 0.3322, 0.0871, 0.477], ["Hf", 0.9213, 0.2365, 0.7811], ["O", 0.9789, 0.3421, 0.9074], ["Ga", 0.9765, 0.3, 0.2208], ["O", 0.3194, 0.2273, 0.0624], ["O", 0.9547, 0.1403, 0.1105], ["Ga", 0.3235, 0.6415, 0.0372], ["O", 0.4733, 0.9532, 0.6802], ["O", 0.661, 0.1725, 0.2257], ["O", 0.797, 0.2275, 0.5384], ["Hf", 0.3284, 0.3754, 0.1637], ["Hf", 0.5605, 0.0676, 0.1112], ["Ga", 0.4851, 0.4844, 0.9066], ["Ga", 0.6788, 0.3013, 0.6303], ["O", 0.0345, 0.5133, 0.0401], ["O", 0.2783, 0.4769, 0.0247], ["O", 0.6884, 0.5323, 0.1821], ["Hf", 0.1444, 0.4515, 0.8965], ["O", 0.5928, 0.181, 0.704], ["Hf", 0.2763, 0.0972, 0.3065], ["Hf", 0.7373, 0.7036, 0.8792], ["O", 0.1541, 0.9592, 0.6503], ["O", 0.555, 0.2434, 0.4824], ["O", 0.1666, 0.2934, 0.5401], ["O", 0.1095, 0.5363, 0.535], ["O", 0.565, 0.2287, 0.0459], ["O", 0.1871, 0.6477, 0.9318], ["O", 0.6038, 0.8185, 0.8167], ["O", 0.6099, 0.0256, 0.4755], ["Hf", 0.0136, 0.6986, 0.9428], ["Ga", 0.6811, 0.8855, 0.4139], ["O", 0.4522, 0.6709, 0.1449], ["O", 0.7355, 0.3548, 0.9956], ["O", 0.7923, 0.7561, 0.3294], ["O", 0.278, 0.7803, 0.1147], ["O", 0.6247, 0.5714, 0.9189], ["Hf", 0.134, 0.8654, 0.1658], ["O", 0.8305, 0.5454, 0.5035], ["Ga", 0.5881, 0.606, 0.0862], ["O", 0.2636, 0.9122, 0.292], ["Hf", 0.4659, 0.9167, 0.8826], ["O", 0.0478, 0.714, 0.1274], ["O", 0.856, 0.6034, 0.9634], ["Hf", 0.6438, 0.3492, 0.1581], ["O", 0.0348, 0.8739, 0.3302], ["O", 0.2695, 0.0536, 0.9232], ["O", 0.03, 0.3705, 0.3688], ["O", 0.6853, 0.743, 0.0608], ["O", 0.4319, 0.0557, 0.2349], ["Hf", 0.8924, 0.0058, 0.9834], ["O", 0.952, 0.3743, 0.6422], ["O", 0.4819, 0.9071, 0.0548], ["Hf", 0.6504, 0.2302, 0.8812], ["O", 0.1974, 0.2773, 0.882], ["Hf", 0.9787, 0.2576, 0.4991], ["O", 0.7888, 0.6363, 0.7173], ["O", 0.0903, 0.1064, 0.4155], ["O", 0.4315, 0.7634, 0.3869], ["O", 0.8634, 0.4042, 0.1787], ["O", 0.0145, 0.1547, 0.6472], ["Hf", 0.1619, 0.9405, 0.8362], ["Hf", 0.532, 0.4149, 0.426], ["Hf", 0.2754, 0.6631, 0.7711], ["Ga", 0.0759, 0.5653, 0.1901], ["O", 0.8023, 0.9957, 0.3537], ["Ga", 0.8766, 0.4451, 0.0077], ["O", 0.603, 0.8876, 0.2636], ["O", 0.4875, 0.3349, 0.8459], ["O", 0.4977, 0.4492, 0.0694], ["O", 0.7632, 0.3215, 0.7691], ["O", 0.0229, 0.5606, 0.8023], ["O", 0.2555, 0.4925, 0.762], ["Hf", 0.7547, 0.8502, 0.1736], ["Hf", 0.4177, 0.8365, 0.2312], ["O", 0.2119, 0.5082, 0.2576], ["O", 0.893, 0.1994, 0.3341], ["Hf", 0.7085, 0.1621, 0.3918], ["O", 0.6778, 0.7952, 0.5475], ["O", 0.513, 0.0861, 0.9023]]}, "run_times": ["r²SCAN and HSE06 on the channel's crystal in our DFT code (8 atoms): 49 s on 16 vCPUs (AMD EPYC).", "melt, quench and vibrations of the glass with PET-MAD, 6 runs (114 atoms): 1,248 to 3,515 s each on 4 vCPUs (AMD EPYC, Intel Xeon).", "r²SCAN relaxation of the glass in our DFT code, 6 runs (114 atoms): 141 to 385 s each on 16 vCPUs (AMD EPYC).", "levels of the glass in our DFT code, once with HSE06 and twice with dielectric-dependent PBE0, 6 runs (114 atoms): 635 to 1,113 s each on 16 vCPUs (AMD EPYC, Intel Xeon).", "melt and quench of the insulator on the channel with PET-MAD, 10 runs (231 atoms): 553 to 1,708 s each on 16 vCPUs (AMD EPYC, Intel Xeon).", "r²SCAN relaxation of the stack in our DFT code, 10 runs (231 atoms): 288 to 601 s each on 16 vCPUs (AMD EPYC, Intel Xeon)."]}